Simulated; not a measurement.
{"formula": "NaAgPbCl4", "space_group": "Imma", "property": "refractive index and optical absorption", "method": {"name": "r²SCAN+rVV10 by independent particles, moved to HSE06's gap, without excitons, local fields, phonons or spin–orbit coupling", "program": "dft", "known_error": "In our tests on 54 crystals with direct gaps over 1.2 eV, it missed the refractive index measured below the gap by 3% on average, while Abbe numbers were about a quarter too high, and absorption near the edge was often only half the measured."}, "notes": ["If p, d or f levels of Pb form a band edge, spin–orbit coupling mixes them, which can brighten a weak or forbidden transition, though not one that parity forbids, and can shrink the spread between polarisations.", "The onsets share the error of HSE06's gap. In our tests on ten halides of Tl or Pb, HSE06 without spin–orbit coupling missed the measured gap by 0.3 eV on average, either way.", "In our tests on five halides of Tl or Pb, HSE06's gap with the coupling was 0.4 to 1.0 eV narrower than the measured one.", "Coordinates of k are in the reciprocal axes of the conventional cell.", "The remaining notes are on the crystal's structure and ground state.", "r²SCAN+rVV10 puts Cu's and Ag's filled d levels too high, so such a compound's gap is typically 1 to 2 eV too narrow, and can close.", "With spin–orbit coupling a gap in r²SCAN+rVV10 is usually too narrow, so it needn't be nearer the real one than the gap without."], "caution": "Some of these results are doubtful; see the notes after them.", "structure": {"cell": {"a": 7.91, "b": 8.494, "c": 11.267}, "sites": [["Na", "4c", 0.25, 0.25, 0.25], ["Ag", "4e", 0, 0.25, 0.6575], ["Pb", "4a", 0, 0, 0], ["Cl", "8h", 0, 0.023, 0.2535], ["Cl", "8i", 0.2491, 0.25, 0.0009]], "relaxed_in": "r²SCAN+rVV10", "starting_structure": "a calculated one from the Alexandria database"}, "values": {"refractive_index_at_long_wavelengths": 1.88, "electronic_permittivity": 3.53, "refractive_index_at_589_nm": 1.93, "refractive_index_at_589_nm_by_polarisation": {"along a": 1.91, "along b": 1.95, "along c": 1.93}, "birefringence_at_long_wavelengths": 0.04, "birefringence_at_589_nm": 0.042, "abbe_number": 25, "onset_of_direct_absorption_at_1_per_μm_eV": 4.4, "onset_above_band_gap_eV": 0.19, "onset_of_direct_absorption_at_10_per_μm_eV": 4.83, "direct_absorption_at_589_nm_per_μm": 0, "efficiency_of_an_ideal_solar_cell_0.5_μm_thick_by_direct_absorption_percent": 0.0}, "ground_state": {"method": "r²SCAN+rVV10", "program": "dft", "energy_above_hull_meV_per_atom": 62, "magnetic_order": "none"}, "notes_on_the_results": {"notes": ["Every transition is moved up by 0.78 eV, which makes the least direct gap 4.38 eV, as in HSE06. The band gap in HSE06 is 4.22 eV, and without phonons nothing is absorbed between the two.", "The transition across r²SCAN+rVV10's least direct gap, at the zone-boundary point k = (0.5, 0, 0.5), is weak: its Kane energy 2|p|²/m is 0.60 eV, as a mean over polarisations (0.57 along a, 0.00 along b and 1.2 along c). The first transition at that point whose mean Kane energy is 1 eV or more lies 1.57 eV higher.", "Some polarisation reaches 1 per μm at 4.38 eV, and at 4.61 eV all of them do, a spread of 0.23 eV. By axis, it is first reached at 4.40 eV along a, 4.61 eV along b and 4.38 eV along c.", "Up to 11 eV, the mean ε₂, smoothed by 0.1 eV, has peaks of 4.7 at 6.6 eV and 4.5 at 7.5 eV.", "Spin–orbit coupling, which is left out, narrows the least direct gap by 0.45 eV, and may move the onsets by as much."]}, "run_times": {"this_property": ["HSE06 single point with band energies (14 atoms, 16 k-points, bands at 4 k-points): 12 s on 16 vCPUs (AMD EPYC).", "r²SCAN+rVV10 single point with independent-particle optics (14 atoms, 48 k-points, 138 bands, k·p interpolation between the k-points): 67 s on 4 vCPUs (AMD EPYC).", "r²SCAN+rVV10 single point with independent-particle optics (14 atoms, 48 k-points, 1 k-point for the optics, 34 empty bands): 29 s on 4 vCPUs (AMD EPYC).", "Together these used 9.6 vCPU-minutes."]}}